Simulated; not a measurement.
{"film": "IrAl", "face": "IrAl(110)", "precursor": "Ir(Me-amd)(CO)2", "co_reactants": ["Al(N(CH3)2)3", "H2"], "abbreviations": {"HMe-amd": "N,N'-dimethylacetamidine, C4H10N2", "Me-amd": "N,N'-dimethylacetamidinate, C4H9N2"}, "about": "A calculated cycle of thermal atomic layer deposition (ALD), in growth on one face of the film itself, so it says nothing of nucleation on another material. Its values are calculated, and use a measurement only where they say so. The precursor and the process may never have been tried, and volatility wasn't calculated. * marks an adsorbed species, (g) a gas and (s) a solid. Formulas show which atoms are joined, and no multiple bonds.", "caveat": "In rev-vdW-DF2's tests of this slab with Cl, CO and an adatom, a finer k-mesh than the energies' moved an energy of adsorption by up to 0.04 eV (2.2%), a wider cell (where the site was the same) by 0.02 eV (1.0%), and more held layers by 0.08 eV (4.1%), where the percentages are of those energies' mean size.", "series": ["Thermal ALD on IrAl(110) with Al(N(CH3)2)3 and then H2, in which the metal's precursor changes", "Thermal ALD on IrAl(110) from Ir(Me-amd)(CO)2, in which the co-reactant changes", "Thermal ALD from Ir(Me-amd)(CO)2 and Al(N(CH3)2)3 and then H2, in which the film or its face changes"], "conditions": "Ir(Me-amd)(CO)2 at 10 Pa for 2 s, then Al(N(CH3)2)3 at 100 Pa for 10 s, then H2 at 100 Pa for 10 s, each followed by 5 s in vacuum. Single Al(N(CH3)2)3 units are in equilibrium with larger molecules, which are taken to land as such units with no barrier.", "method": {"slab": "The slab was cut from the crystal at rev-vdW-DF2's lattice (a = 3.006 Å), and is 6.5 Å thick, with its lowest 50% of atoms held and Al and Ir outermost. In rev-vdW-DF2 it had the lowest surface energy, by only 1 to 3%, of 8 endings of 5 low-index faces that aren't polar, each in its smallest cell, at chemical potentials midway between those of the film's equilibria with its two neighbouring solids.", "dft": "Plane-wave PAW DFT in our DFT code. Each adsorbed fragment and each step was calculated alone on a slab about 11 to 14 Å wide. Learned potentials proposed poses and paths, and rev-vdW-DF2 gave the structures and the adsorbates' harmonic vibrations. r²SCAN+rVV10, optB88-vdW and RPBE are single points on those. optB88-vdW is close kin to rev-vdW-DF2, so their agreement shows little. RPBE has no dispersion, and can leave a molecule unbound on those structures, which acts as a false barrier to its landing, so its kinetics means little for bulky precursors.", "network": "The steps were listed by rule: the loss of each ligand, the scissions of small fragments, chosen transfers of H and of ligands, and the ways to volatile products. A step outside that list may be faster. A metal complex or silane that any of our cycles doses is taken only in the pose in which it lands, even where a step makes it on the face. Some have a form that is lower by 0.2 to about 2 eV, so such a step can be far too slow. A larger ligand breaks down only by the one or two routes that a rough search with the learned potential PET-MAD found easiest, and takes H in one order. That choice matters: for one Ru precursor, adding other cycles' carbon fragments cut the growth 7 to 600 times, and the precursor's own deposition thousands of times. The co-reactant by itself runs on all this cycle's steps, which depend on the precursor's ligands, so its own deposit, and whether growth counts as self-limited, can differ greatly between cycles on one face.", "rates": "Harmonic transition-state theory, on the adsorbates' own modes less a saddle's lowest, with those under 50 cm⁻¹ raised to that, and ideal gases with their full entropy. There's no tunnelling, and equivalent paths count once. Diffusion and a molecule's landing in its adsorbed state are assumed to have no barrier. An atom joins or leaves a solid, with no barrier, as a bare adatom. On a flat face a lone one usually lies well above the solid, so the last ligand may leave more easily at a real step or island. A metal atom can also do so with one of the face's O, as at a kink, and in a further run with one halogen. Either can give etching, which may or may not be real. Where DFT's layers of a compound film's own elements, or of Al or Zn, gather into islands, atoms also pass straight between those and the solids, which can speed etching as well as growth, though a step's values are a lone adatom's. Other atoms first have to leave theirs.", "simulation": "Our own mean-field rate equations, with 15 sites a nm² and nothing fitted to measurements, ran from the clean face for up to 100 cycles. Residues can go on building up for thousands, so even a growth that isn't marked as still changing may later fall, or stop. By-products never return, one with a metal, Si or B but no C or H leaves no faster than its vapour pressure in that functional allows (where it isn't also a reactant, and the calculated solids and 100 Pa of O2 can make it up; RPBE's is often many powers of ten above the others', and can give false etching), and the face keeps its structure. In a cycle, residues stay on top and block the face, and a solid that their chemical potentials favour is only noted. The precursor was also run by itself, on the steps that all its cycles on this face share, and once more with its metal's carbides, nitrides, oxides and phosphides free to grow and one atomic layer of the film within reach. Any carbon of its own can also become graphite, with no barrier, in a third such run, and in no other. In those three its own O, and its N except on a nitride, are crowded as its other fragments are. No other solid has a surface of its own, so the model can miss the growth of an oxide that ends a real window. The cycles ended sooner only where they repeated exactly, or were very slow to integrate. Any others are marked as still changing if their deposit varied by over 5% plus 0.005 atoms a nm² in the last 30, unless they swing. A swing's mean can depend on the time steps. The metal and each calculated compound of the film's two elements can grow, with no barrier to nucleation or to mixing, though a bare metal atom reaches a compound only through its pure solid, and one atomic layer of the earlier film can react in each cycle, or in the whole of a reactant's run by itself. Many windows rest on that depth. Bare foreign adatoms that are under 1e-20 a site name no solid, unless the face also holds islands of them, or bare carbon chains.", "crowding": "A fragment's binding weakens as in DFT's layers of it, or of one with the same two or more atoms other than H, and steeply beyond the densest, which a small cell can make too sharp for a large ligand. Any other, and NH3, is raised by the layer's spreading pressure times its van der Waals footprint, and if it's volatile by at most its binding. Any attraction in DFT's layers is left out, unless single atoms gather into islands. A gas with a calculated vapour pressure counts as volatile above 1e-4 Pa, a sharp switch that can itself start or stop the growth. Only this cycle's own layers lend their curves, so another cycle on this face may crowd the same fragment differently. A molecule that may lie on top of the layer takes almost no room, so one that evaporates slowly can pile up past a layer. A metal complex's saddle is raised as its reactants are, and any other by the mean of its two sides. There are no hydrogen bonds between unlike species, so NH3 and H2O are hindered too much. In 5678 of our rev-vdW-DF2 calculations of a fragment or a saddle in a layer of another, made after this rule was chosen, the mean rise was 0.52 eV, and 0.80 eV by this rule, whose mean error was 0.50 eV (77% of the rises' mean size). 40% of those layers were of O, CO, Cl or F, and 75% on pure metals. A full layer can jam, since a step's products need their whole size in it, which can give a false lack of growth. Growth can be very sensitive to those sizes: making one residue 7% smaller cut one cycle's a hundredfold, and giving fragments that differ only in H their own sizes, in place of one, moved some onsets by over 200 K, in several functionals alike. The model also assumes that H crowds only H, that bare metal atoms crowd only each other, that a co-reactant's own O, N, halogen, Si, B, Al or Zn species crowd only each other (but for O beside a halide or oxide precursor), and that all the rest crowd each other. In DFT's layers those groups do crowd each other. The assumption stands in for a real layer's defects and for reactions on top of it, so the groups' amounts can add up to more than a real face holds. One further run has a single group. Where a layer was calculated in two cells, and its lone fragment binds more strongly in the wider one than in the narrower, that gain is left out, as is any smaller repulsion."}, "checks_against_measurements": ["This model missed our pass mark against published processes (70% of each outcome right, and temperatures within 50 K, better than guessing their median and 75% in order). So did an earlier version, whose cases guided its changes. It ran at its own doses, on flat faces, and is fitted to no case, but wasn't built blind to any. Growth counted, self-limited or not, at any temperature that the paper tried, unless one foreign solid stayed favoured. The figures are rev-vdW-DF2's. Its new cases are too few for a pass. Of 6 processes that grew the metal, it grew it in 3, but all of those are just old cases with one more dose. In 6 that grew an oxide or a nitride, it grew no metal, but nothing else either. For 7 precursors, its temperatures of decomposition were a mean 219 K from the published ones (42% of the absolute temperature; +162 K with its sign), or 120 K (23%; +40 K) if their carbon can become graphite, against 85 K for guessing their median. Many of the published ones are only upper bounds, and one is disputed. On the old cases, which are no test of the changes, it grew the metal in 19 of the 24 that did (RPBE in 4, and rev-vdW-DF2 in 2 if every adsorbate crowds every other), and wrongly in 3 of the 11 that didn't. It was off by 78 K (16%; +58 K) in 18 lowest reported temperatures of growth, against 47 K for guessing, and by 267 K (50%; +255 K) in 8 of decomposition, or 126 K (24%; +37 K) with graphite, against 86 K. Temperatures outside 50 to 650 °C count as those ends, and without graphite 9 of the 15 precursors didn't decompose below 650 °C. Most of the processes that grew the metal burn the ligands of Ru, Rh or Ir, and none confirms the model's growth from a chloride, or of a silicide or an aluminide.", "Against the tabulated enthalpies of 26 whole reactions of 12 precursors (halides, carbonyls and RuO₄), for each molecule of precursor, the mean absolute error was 1.57 eV (47% of the mean size) in rev-vdW-DF2, 1.59 (47%) in r²SCAN+rVV10, 1.94 (57%) in optB88-vdW and 1.76 (52%) in RPBE. Every one was too far uphill in every method, so the methods' spread doesn't show this error. VASP repeated three of them in all but RPBE, and was a further 0.05 to 0.36 eV uphill (2% to 13% of the error). In rev-vdW-DF2, 93 differences between them of over 0.3 eV (5.1 on average) were 15% off, and 95% had the right sign. So rev-vdW-DF2 missed our pass mark (0.5 eV and 15%). For 3 that burn two precursors' ligands, the mean absolute error was 5.53 eV (8.9% of the mean size) in rev-vdW-DF2, 4.46 (7.1%) in r²SCAN+rVV10, 5.67 (9.1%) in optB88-vdW and 4.88 (7.8%) in RPBE. So rev-vdW-DF2 missed our pass mark (the same).", "Against 15 barriers of small molecules on Ru, Rh, Ir and NiAl, derived from measurements (three are those of functionals that match molecular beams, one of them RPBE), the mean absolute error was 0.41 eV (46% of the mean size) in rev-vdW-DF2, 0.50 (55%) in r²SCAN+rVV10, 0.35 (39%) in optB88-vdW and 0.16 (18%) in RPBE. On average rev-vdW-DF2 put the 7 from the gas 0.56 eV (77%) too low, the 5 splittings on the surface 0.29 eV (31%) too low and the 3 recombinations 0.28 eV (22%) too high. In rev-vdW-DF2, 29 differences between them of over 0.2 eV (0.87 on average) were 58% off, and 86% had the right sign. So rev-vdW-DF2 missed our pass mark (0.2 eV and 25%, with differences under 50% off and 85% right in sign). RPBE met it. Trends between faces are barely tested. No measured case had a halogen, a precursor or a large ligand, or was on Mo or a silicide.", "Against 9 binding energies of H, O and small molecules on Ru, Rh and Ir, derived from measurements, the mean absolute error was 0.33 eV (29% of the mean size) in rev-vdW-DF2, 0.49 (43%) in r²SCAN+rVV10, 0.33 (29%) in optB88-vdW and 0.29 (25%) in RPBE. In rev-vdW-DF2, all of them were too strong. RPBE's error is mostly that of NH₃ and two alkanes, which it binds too weakly or not at all. In rev-vdW-DF2, 7 differences between them of over 0.2 eV (0.61 on average) were 25% off, and 100% had the right sign. So rev-vdW-DF2 missed our pass mark (0.2 eV and 25%, with differences under 50% off and 85% right in sign). Trends between faces are barely tested. No measured case had a halogen, a precursor or a large ligand, or was on Mo or a compound."], "this_network": {"fragments": 90, "steps": {"with a saddle": 141, "with an estimated top": 2}, "layers": 20}, "how_steps_are_given": "Each functional's list is the reaction energy and the barrier (electronic, in eV), and log10 of the rate constant per second at 200, 300 and 400 °C. All are for the bare face, and count from reactants that lie apart, so crowding changes them. A rate is the constant times each reactant's coverage, and a landing's is for one site at its dose's pressure. The bonds and the prefactor are rev-vdW-DF2's, and the prefactor goes with the electronic barrier at 300 °C. The lists of fastest steps rank only scissions, chosen transfers and desorption, and not additions or most other reverse steps, which may be faster.", "cycle": {"simulation": "rev-vdW-DF2's at 125 °C", "outcome": "unlimited growth, off the film's composition, with solid C favoured", "its last cycle's balance for each Ir atom, to two figures, without traces but with side reactions, which an endless supply of gas can make huge": "Ir(Me-amd)(CO)2(g) → Ir(s) + 0.96 CH3NC(CH3)NCH2(g) + 0.1 CH3NCH2(g) + 2 CO(g) + 0.51 H2(g)", "doubt": "For its gases to leave at 125 °C, the model's crowding has to weaken their binding: CH3NC(CH3)NCH2's by at least 1.2 eV. On a real face they may stay, or react in another way.", "route": "One closed route along that cycle's net flows, for one unit of Ir. Others run beside it, so its net reaction needn't be the balance. On balance this route takes up no Al(N(CH3)2)3 and H2.", "net": {"reaction": "Ir(Me-amd)(CO)2(g) → Ir(s) + CH3NC(CH3)NCH2(g) + 2 CO(g) + 1/2 H2(g)", "electronic energy, and free energy at 200, 300 and 400 °C with each gas at 1 bar, in eV": {"rev-vdW-DF2": [2.55, 0.64, 0.3, -0.04], "r²SCAN+rVV10": [2.72, 0.8, 0.46, 0.12], "optB88-vdW": [2.55, 0.63, 0.29, -0.05], "RPBE": [2.53, 0.61, 0.27, -0.07]}, "agreement": "The functionals agree on the sign at 300 °C, where they differ by up to 0.19 eV, or 58% of its mean size.", "by_other_methods": {"about": "Enthalpy at 298 K, partly from measurement. The gases and the solid's free atoms are in each method, in Gaussians, with rev-vdW-DF2's vibrations. The atoms condense by their elements' measured enthalpies of sublimation (CRC Handbook, 2000), and a compound forms from its elements in rev-vdW-DF2. It has no spin–orbit coupling, whose lowering of a heavy atom would put deposition further downhill. No rate or simulation uses it. Against the tabulated enthalpies of 12 reductions of gaseous halides and oxides by H₂, the mean absolute error was 0.46 eV (20% of the mean size) in ωB97M-V, 0.55 (23%) in ωB97M(2) and 0.35 (15%) in CCSD(T). So ωB97M-V missed our pass mark (0.5 eV and 15%). On the 26 reactions by which the slabs' methods were checked, the mean absolute error was 0.72 eV (21% of the mean size) in ωB97M-V, 0.85 (25%) in ωB97M(2) and 0.32 (9.4%) in CCSD(T). On the 3 that burn ligands, the mean absolute error was 1.68 eV (2.7% of the mean size) in ωB97M-V, 1.68 (2.7%) in ωB97M(2) and 0.32 (2.1%) in CCSD(T) (on the 1 that gave a value). No scored case had Rh or Ir.", "enthalpy_at_25_°C_eV": {"CCSD(T)": 2.01, "ωB97M-V": 1.7, "ωB97M(2)": 2.52}}}, "doses": [{"dose": "Ir(Me-amd)(CO)2", "sum": "Ir(Me-amd)(CO)2(g) → Ir(s) + CH3NC(CH3)NCH2(g) + 2 CO(g) + 1/2 H2(g)", "steps": [{"step": "Ir(Me-amd)(CO)2(g) → Ir(Me-amd)(CO)2*", "rev-vdW-DF2": [-3.05, 0.0, 3.6, 3.6, 3.6], "r²SCAN+rVV10": [-3.48, 0.0, 3.6, 3.6, 3.6], "optB88-vdW": [-3.04, 0.0, 3.6, 3.6, 3.6], "RPBE": [-0.93, 0.0, 3.6, 3.2, 2.2]}, {"step": "Ir(Me-amd)(CO)2* → Ir(CH3NC(CH3)NCH2)(CO)2* + H*", "rev-vdW-DF2": [-0.12, 0.65, 8.5, 9.4, 10.1], "r²SCAN+rVV10": [-0.2, 0.59, 9.2, 10.0, 10.6], "optB88-vdW": [0.03, 0.8, 6.9, 8.2, 9.0], "RPBE": [-0.15, 0.54, 9.7, 10.4, 11.0], "bonds_at_the_saddle": "C–H 1.79 Å", "log10_prefactor": 15.2}, {"step": "Ir(CH3NC(CH3)NCH2)(CO)2* → Ir(CO)2* + CH3NC(CH3)NCH2*", "rev-vdW-DF2": [-0.66, 0.48, 7.3, 8.2, 8.8], "r²SCAN+rVV10": [-0.68, 0.56, 6.5, 7.5, 8.2], "optB88-vdW": [-0.78, 0.45, 7.7, 8.5, 9.1], "RPBE": [-0.76, 0.68, 5.2, 6.5, 7.4], "bonds_at_the_saddle": "Ir–N 2.79 Å", "log10_prefactor": 12.4}, {"step": "CH3NC(CH3)NCH2* → CH3NC(CH3)NCH2(g)", "rev-vdW-DF2": [2.9, 2.9, -10.4, -5.2, -1.6], "r²SCAN+rVV10": [3.21, 3.21, -13.7, -7.9, -3.9], "optB88-vdW": [2.87, 2.87, -10.2, -5.0, -1.4], "RPBE": [1.44, 1.44, 5.1, 7.6, 9.3], "log10_prefactor": 20.3}, {"step": "Ir(CO)2* → Ir(CO)* + CO*", "rev-vdW-DF2": [0.03, 0.57, 6.6, 7.6, 8.3], "r²SCAN+rVV10": [0.0, 0.54, 6.9, 7.8, 8.5], "optB88-vdW": [0.04, 0.63, 5.9, 7.1, 7.8], "RPBE": [0.02, 0.74, 4.8, 6.1, 7.0], "bonds_at_the_saddle": "Ir–C 2.59 Å", "log10_prefactor": 12.6}, {"step": "Ir(CO)* → Ir* + CO*", "rev-vdW-DF2": [0.16, 0.66, 5.6, 6.8, 7.7], "r²SCAN+rVV10": [0.14, 0.62, 6.0, 7.2, 8.0], "optB88-vdW": [0.18, 0.73, 4.9, 6.2, 7.2], "RPBE": [0.21, 0.85, 3.6, 5.1, 6.2], "bonds_at_the_saddle": "Ir–C 2.38 Å", "log10_prefactor": 12.6}, {"step": "CO* → CO(g)", "times": "2", "rev-vdW-DF2": [2.19, 2.19, -6.7, -2.8, -0.1], "r²SCAN+rVV10": [2.42, 2.42, -9.0, -4.7, -1.7], "optB88-vdW": [2.11, 2.11, -5.8, -2.0, 0.6], "RPBE": [1.85, 1.85, -3.1, 0.2, 2.5], "log10_prefactor": 16.5}, {"step": "2 H* → H2*, with no saddle by assumption", "times": "1/2", "note": "Many starts of H2* fell apart as they relaxed on the learned potential PET-MAD, so the simulation lets it split and rejoin with no saddle, beside any path that has one. DFT didn't test that.", "reaction_energy_eV": {"rev-vdW-DF2": 1.2, "r²SCAN+rVV10": 1.43, "optB88-vdW": 1.09, "RPBE": 1.04}}, {"step": "H2* → H2(g)", "times": "1/2", "rev-vdW-DF2": [0.04, 0.04, 11.7, 11.6, 11.5], "r²SCAN+rVV10": [0.04, 0.04, 11.7, 11.6, 11.5], "optB88-vdW": [0.06, 0.06, 11.5, 11.5, 11.4], "RPBE": [-0.01, 0.0, 12.2, 12.0, 11.9], "log10_prefactor": 11.9}, {"step": "Ir* → Ir(s)", "reaction_energy_eV": {"rev-vdW-DF2": -1.71, "r²SCAN+rVV10": -1.82, "optB88-vdW": -1.55, "RPBE": -1.53}}]}]}, "competing_reactions": {"fastest_steps_of_each_reactant_and_ligand": {"Ir(Me-amd)(CO)2*": [{"step": "Ir(Me-amd)(CO)2* → Ir(CO)2* + Me-amd*", "rev-vdW-DF2": [-0.37, 0.19, 10.6, 10.9, 11.2], "r²SCAN+rVV10": [-0.43, 0.18, 10.8, 11.1, 11.3], "optB88-vdW": [-0.33, 0.25, 9.9, 10.4, 10.7], "RPBE": [-0.66, 0.18, 10.7, 11.0, 11.3], "bonds_at_the_saddle": "Ir–N 2.62 Å", "log10_prefactor": 12.6}, {"step": "Ir(Me-amd)(CO)2* → Ir(Me-amd)(CO)* + CO*", "rev-vdW-DF2": [-0.78, 0.4, 9.9, 10.6, 11.1], "r²SCAN+rVV10": [-0.95, 0.37, 10.2, 10.9, 11.3], "optB88-vdW": [-0.71, 0.44, 9.5, 10.2, 10.8], "RPBE": [-0.84, 0.01, 13.0, 13.1, 13.1], "bonds_at_the_saddle": "Ir–C 2.87 Å", "log10_prefactor": 14.1}, {"step": "Ir(Me-amd)(CO)2* → Ir(CH3NC(CH3)NCH2)(CO)2* + H*", "values": "as above"}, {"step": "Ir(Me-amd)(CO)2* → Ir(Me-amd)(CO)2(g)", "rev-vdW-DF2": [3.05, 3.05, -10.7, -5.2, -1.3], "r²SCAN+rVV10": [3.48, 3.48, -15.3, -9.0, -4.6], "optB88-vdW": [3.04, 3.04, -10.6, -5.1, -1.3], "RPBE": [0.93, 0.93, 11.9, 13.1, 13.1], "log10_prefactor": 21.6}], "Al(N(CH3)2)3*": [{"step": "Al(N(CH3)2)3* → Al(N(CH3)2)2* + N(CH3)2*", "rev-vdW-DF2": [-0.18, 0.78, 3.8, 5.2, 6.2], "r²SCAN+rVV10": [-0.28, 0.6, 5.7, 6.9, 7.6], "optB88-vdW": [-0.03, 0.97, 1.8, 3.6, 4.9], "RPBE": [-0.06, 0.95, 1.9, 3.7, 5.0], "bonds_at_the_saddle": "Al–N 2.47 Å", "log10_prefactor": 12.1}, {"step": "Al(N(CH3)2)3* → Al(N(CH3)2)3(g)", "rev-vdW-DF2": [2.97, 2.97, -11.6, -6.3, -2.5], "r²SCAN+rVV10": [3.18, 3.18, -13.9, -8.1, -4.1], "optB88-vdW": [3.14, 3.14, -13.5, -7.8, -3.8], "RPBE": [1.1, 1.1, 8.3, 10.2, 11.5], "log10_prefactor": 19.8}], "H2*": [{"step": "H2* → 2 H*, with no saddle by assumption", "note": "Many starts of H2* fell apart as they relaxed on the learned potential PET-MAD, so the simulation lets it split and rejoin with no saddle, beside any path that has one. DFT didn't test that.", "reaction_energy_eV": {"rev-vdW-DF2": -1.2, "r²SCAN+rVV10": -1.43, "optB88-vdW": -1.09, "RPBE": -1.04}}, {"step": "H2* → H2(g)", "values": "as above"}, {"step": "H2* → 2 H*", "rev-vdW-DF2": [-1.2, 0.11, 10.2, 10.4, 10.5], "r²SCAN+rVV10": [-1.43, 0.03, 11.0, 11.0, 11.1], "optB88-vdW": [-1.09, 0.13, 10.0, 10.2, 10.3], "RPBE": [-1.04, 0.21, 9.1, 9.5, 9.8], "bonds_at_the_saddle": "H–H 0.77 Å", "log10_prefactor": 11.3}], "Me-amd*": [{"step": "Me-amd* → CH3NC(CH3)NCH2* + H*", "rev-vdW-DF2": [-0.42, 0.67, 7.1, 8.1, 8.8], "r²SCAN+rVV10": [-0.45, 0.64, 7.3, 8.3, 9.0], "optB88-vdW": [-0.41, 0.69, 6.8, 7.9, 8.6], "RPBE": [-0.24, 0.83, 5.4, 6.7, 7.6], "bonds_at_the_saddle": "C–H 1.40 Å", "log10_prefactor": 14.0}], "CO*": [{"step": "CO* → CO(g)", "values": "as above"}, {"step": "CO* → C* + O*", "rev-vdW-DF2": [1.5, 2.81, -17.1, -12.0, -8.4], "r²SCAN+rVV10": [1.54, 3.0, -19.1, -13.7, -9.8], "optB88-vdW": [1.4, 2.82, -17.2, -12.1, -8.5], "RPBE": [2.09, 3.19, -21.1, -15.4, -11.3], "bonds_at_the_saddle": "C–O 1.79 Å", "log10_prefactor": 12.7}], "N(CH3)2*": [{"step": "N(CH3)2* → CH3NCH2* + H*", "rev-vdW-DF2": [-0.54, 0.39, 9.7, 10.3, 10.7], "r²SCAN+rVV10": [-0.62, 0.3, 10.6, 11.0, 11.3], "optB88-vdW": [-0.45, 0.51, 8.4, 9.2, 9.8], "RPBE": [-0.44, 0.48, 8.8, 9.5, 10.0], "bonds_at_the_saddle": "C–H 1.42 Å", "log10_prefactor": 13.7}]}, "the_precursor_alone": {"about": "One dose and purge of the precursor on the clean face at 400 °C, in rev-vdW-DF2's simulation.", "gases_given_off_less_taken_up_per_nm2": {"CO(g)": 6500, "Ir(Me-amd)(CO)2(g)": -3200, "CH3NC(CH3)NCH2(g)": 3200, "H2(g)": 1700, "HCN(g)": 94, "C2H2(g)": 42, "HMe-amd(g)": 0.3}, "left_on_each_nm2": {"C2*": 5.1, "Al(Me-amd)*": 2.6, "CN*": 0.82, "Ir*": 0.068}, "one_of_its_routes": "Ir(Me-amd)(CO)2(g) → Ir(s) + CH3NC(CH3)NCH2(g) + 2 CO(g) + 1/2 H2(g)", "steps": [{"step": "Ir(Me-amd)(CO)2(g) → Ir(Me-amd)(CO)2*", "values": "as above"}, {"step": "Ir(Me-amd)(CO)2* → Ir(Me-amd)(CO)* + CO*", "values": "as above"}, {"step": "Ir(Me-amd)(CO)* → Ir(CO)* + Me-amd*", "rev-vdW-DF2": [0.44, 0.5, 7.7, 8.6, 9.2], "r²SCAN+rVV10": [0.51, 0.55, 7.2, 8.2, 8.9], "optB88-vdW": [0.42, 0.47, 8.0, 8.9, 9.5], "RPBE": [0.2, 0.45, 8.1, 9.0, 9.6], "bonds_at_the_saddle": "Ir–N 2.89 Å", "log10_prefactor": 13.0}, {"step": "Me-amd* → CH3NC(CH3)NCH2* + H*", "values": "as above"}, {"step": "CH3NC(CH3)NCH2* → CH3NC(CH3)NCH2(g)", "values": "as above"}, {"step": "Ir(CO)* → Ir* + CO*", "values": "as above"}, {"step": "CO* → CO(g)", "times": "2", "values": "as above"}, {"step": "2 H* → H2*, with no saddle by assumption", "times": "1/2", "values": "as above"}, {"step": "H2* → H2(g)", "times": "1/2", "values": "as above"}, {"step": "Ir* → Ir(s)", "values": "as above"}]}, "by_thermodynamics": {"about": "Each reactant's most favourable overall reaction by itself or with the film, whatever its rate, among the calculated solids and this network's gases, by rev-vdW-DF2's free energy at 300 °C.", "Ir(Me-amd)(CO)2": {"reaction": "10/3 IrAl(s) + Ir(Me-amd)(CO)2(g) → 2/3 Al2O3(s) + 2 AlN(s) + 13/3 Ir(s) + 15/4 C(s) + 9/4 CH4(g)", "electronic energy, and free energy at 200, 300 and 400 °C with each gas at 1 bar, in eV": {"rev-vdW-DF2": [-9.59, -9.57, -9.53, -9.49], "r²SCAN+rVV10": [-10.18, -10.16, -10.12, -10.07], "optB88-vdW": [-10.24, -10.21, -10.17, -10.13], "RPBE": [-6.48, -6.45, -6.41, -6.37]}, "agreement": "The functionals agree on the sign at 300 °C, where they differ by up to 3.76 eV, or 42% of its mean size."}, "Al(N(CH3)2)3": {"reaction": "4 IrAl(s) + [Al(N(CH3)2)3]2(g) → 6 AlN(s) + 4 Ir(s) + 3 C(s) + 9 CH4(g)", "electronic energy, and free energy at 200, 300 and 400 °C with each gas at 1 bar, in eV": {"rev-vdW-DF2": [-11.27, -16.69, -17.65, -18.59], "r²SCAN+rVV10": [-11.86, -17.29, -18.24, -19.18], "optB88-vdW": [-12.02, -17.44, -18.4, -19.34], "RPBE": [-10.54, -15.96, -16.92, -17.86]}, "agreement": "The functionals agree on the sign at 300 °C, where they differ by up to 1.48 eV, or 8% of its mean size."}, "H2": "none"}, "decomposition_in_the_gas": {"method": "Single points in Gaussian bases in our DFT code, on PBE0-D3(BJ) structures, for the single steps that a search with the learned potential OrbMol-v2 found likeliest. Saddles have transition-state theory's rates, and bonds that break without one a ceiling, from rejoining at every collision. The rates are for 10 Pa of the vapour in 100 Pa of N2, and are forward ones alone, so less is lost where the products rejoin. Surfaces, chains and routes of several steps aren't counted, and can be far faster. Against 5 measured rates of silanes' and aluminium alkyls' eliminations at high pressure, the rates were off by a mean factor of 18.1 in ωB97M-V, 19.8 in PBE0-D3(BJ) and 86.0 in r²SCAN-D4. As free-energy barriers, in ωB97M-V, 8 differences between them of over 0.2 eV (0.68 on average) were 29% off, and 100% had the right sign. So ωB97M-V missed our pass mark (tenfold, with differences under 50% off and 85% right in sign). No transition metal's rate was checked, nor the slowing at low pressure. These rates aren't in the simulation.", "Ir(Me-amd)(CO)2": {"fastest_at_400_°C": "Ir(Me-amd)(CO)2 → Ir(Me-amd)(CO) + CO", "log10 of a ceiling on the calculated channels' forward rate per second at 200, 300 and 400 °C": {"ωB97M-V": [-10.6, -5.5, -1.9], "PBE0-D3(BJ)": [-13.8, -8.2, -4.2], "r²SCAN-D4": [-14.9, -9.1, -5.0], "ωB97M(2)": [-12.5, -7.1, -3.3], "CCSD(T)": [-11.4, -6.2, -2.5]}}, "Al(N(CH3)2)3": {"fastest_at_400_°C": "Al(N(CH3)2)3 → AlH(N(CH3)2)2 + CH3NCH2", "doubts": ["These are the rates of the route through single Al(N(CH3)2)3 alone, and neither the vapour's rate nor a ceiling on it: at 300 °C it's mostly oligomers, which may decompose far faster by themselves.", "Some of these results are doubtful; see the notes after them."], "log10 of the calculated channels' forward rate per second at 200, 300 and 400 °C": {"ωB97M-V": [-10.5, -5.0, -1.2], "PBE0-D3(BJ)": [-9.6, -4.3, -0.5], "r²SCAN-D4": [-8.3, -3.2, 0.4], "ωB97M(2)": [-10.5, -5.0, -1.2], "CCSD(T)": [-10.8, -5.3, -1.4]}, "notes_on_the_results": {"doubts": ["The splitting of Al2(N(CH3)2)6 isn't counted as decomposition. In ωB97M-V, under 0.1% of the formula units in 10 Pa are single Al(N(CH3)2)3 at 100 °C, and 16.8% at 400 °C. The total lacks their reactions with each other, and the oligomers' own channels."]}}, "H2": {"fastest_at_400_°C": "H2 → 2 H", "log10 of a ceiling on the calculated channels' forward rate per second at 200, 300 and 400 °C": {"ωB97M-V": [-39.8, -31.6, -25.8], "PBE0-D3(BJ)": [-38.0, -30.1, -24.5], "r²SCAN-D4": [-39.4, -31.3, -25.6], "ωB97M(2)": [-39.8, -31.6, -25.8], "CCSD(T)": [-40.2, -31.9, -26.1]}}}}, "simulated_growth": {"about": "Simulated every 25 °C. Growth is the metal's atoms a nm² in the last cycle, and counts from 0.15. It's unlimited, as in chemical vapour deposition, if it's over 30 or if a dose of the precursor by itself still deposits over a quarter as much after 200 to 1,900 s of it, on the shared steps, which lack any traps or routes that this cycle's add. That deposit may then still be changing, by tenfold or more. What one reactant deposits otherwise is named at about that share, and etching is a net loss of the metal. Such rates assume an endless supply of gas. Self-limited growth needn't be saturated, since the cycle may clear the residues that stop a reactant by itself. A window is where growth is self-limited, the metal's share of the deposit is within 9 at.% of the film's, the precursor doesn't go on depositing with its residues, and no foreign solid is named. One is named only if it's favoured at the end of every dose (in unlimited growth, of the precursor's), among the elements and the incomplete set of compounds, nearly all binary, that were calculated. The face also has to hold over one atom a nm² of each of its foreign elements, even if only in whole ligands, so a solid may be favoured within a window too. Of several, the one that gains most for each of its atoms is named, though another may be more stable. Wherever growth passed those tests as self-limited, up to five cycles were also run with the precursor's dose 100 times as long, and likewise with that of any co-reactant with Al or Zn. The precursor's part of a deposit is its metal, and that co-reactant's is all the rest. Unless that part was then under 4.5 atoms a nm², or under 7.5 times the usual growth, whole runs followed with the dose 10 and 100 times as long, and one that swings gives its mean. A rise from one length to the next is steep if each usual dose's length adds over 0.15 atoms a nm², and over a quarter of the usual growth. Growth doesn't count as self-limited where that part passes 45 atoms a nm² (80 for the precursor on a metal, with a co-reactant of Si or B, or with one of Al or Zn where the precursor alone deposits under 0.15) with or after a steep rise, even if it then levels off. Where the hundredfold dose gave under 45, but over 13.5 and over 22.5 times the usual growth, a dose 1,000 times as long was run too, which counts only if its own rise is steep. All those runs start from the clean face, which a longer dose can poison sooner, so a rise can be missed. The amounts are given up to 400 °C, and not for the further runs. All four functionals put every checked deposition from a halide, a carbonyl or RuO4 too far uphill, by about half of its enthalpy's mean size, so a lack of growth, or etching, may be false even where they agree.", "doubt": "Any metal from the precursor by itself grows at this compound face's rates, though it would soon cover the face, so such growth may be false. As the precursor lands, a ligand already lets go of much of its hold on the metal, so its binding includes that, and its first barriers aren't those of the whole molecule. Whether a search finds such a form is partly chance, and can make similar precursors' binding differ by over 2 eV. The precursor's carbon has no sink in the model's main runs, so any that stays shuts the face, and limits the growth by assumption. A lack of deposition by the precursor alone, or a window's upper end, is therefore no sign that it's stable. In the other limit, if its carbon can also become graphite with no barrier, which may be too easy, the precursor alone first goes on depositing at 125 °C in rev-vdW-DF2. Only bare C atoms and chains become graphite, so any other fragments can jam the face, and delay that by over 100 K.", "rev-vdW-DF2": {"outcomes": {"50 °C": "no growth of IrAl, with solid AlN favoured", "75 to 100 °C": "no growth of IrAl, with solid Al2O3 favoured", "125 to 375 °C": "unlimited growth, off the film's composition, with solid C favoured", "400 to 575 °C": "unlimited growth, with solid C favoured", "600 to 650 °C": "unlimited growth, off the film's composition, with solid C favoured"}, "°C": [100, 150, 200, 250, 300, 350, 400], "Ir in a cycle": [0.13, 1.9, 9.8, 200, 970, 2400, 3200], "Al in a cycle": [0, 0.11, 2.4, 10, 69, 520, 3100], "Ir from the precursor alone, with no sink for its carbon": [0.029, 1.5, 12, 130, 890, 2400, 3200], "Ir from the precursor alone, if its residues can form solids, and its carbon graphite, with no barrier": [0.029, 1.7, 14, 160, 1200, 4400, 10000], "atoms from Al(N(CH3)2)3 alone, in one dose after a long exposure of the clean face": [0, 0, 0, 0.02, 0.016, 0.012, 0.093], "still_changing_in_the_last_cycle": "150 °C", "earlier_cycles_that_did_grow_where_the_last_doesn't,_if_ten_or_more": {"100 °C": 16}, "C left in broken ligands by its first dose": [0.24, 0.43, 1.4, 8.2, 8.8, 9.5, 11], "at_100_°C_where_the_cycles_give_no_growth": {"left_on_each_nm2": {"H*": 5.8, "Ir(CO)2*": 3.5, "Al(Me-amd)*": 3.1, "CO*": 0.4}, "most_limiting_step": "Ir(CO)* → Ir* + CO*, in the dose and purge of Al(N(CH3)2)3. Its barrier on the bare face is 0.66 eV. Made ten times faster both ways, it raises the growth a few cycles later from 0.13 to 0.36, the most of 10 tried that pile up no residue. Over the last 20 of 200 more cycles the mean growth is 0.36 with that haste, and 0.13 without. It makes a bare adatom, which real growth may not need."}}, "r²SCAN+rVV10": {"outcomes": {"50 °C": "no growth of IrAl, with solid AlN favoured", "75 to 100 °C": "no growth of IrAl, with solid Al2O3 favoured", "125 °C": "self-limited growth, off the film's composition, with solid Al2O3 favoured", "150 °C": "unlimited growth, off the film's composition, with solid C favoured", "175 °C": "growth, off the film's composition, with solid AlN favoured; the deposit rises steeply with a longer dose of Ir(Me-amd)(CO)2, to several layers", "200 to 450 °C": "unlimited growth, off the film's composition, with solid C favoured", "475 to 625 °C": "unlimited growth, with solid C favoured", "650 °C": "unlimited growth, off the film's composition, with solid C favoured"}, "°C": [100, 150, 200, 250, 300, 350, 400], "Ir in a cycle": [0.016, 0.99, 3.5, 47, 300, 1400, 3400], "Al in a cycle": [0, 0, 0.54, 4.4, 11, 68, 430], "Ir from the precursor alone, with no sink for its carbon": [0.0056, 0.3, 2.4, 32, 270, 1300, 3400], "Ir from the precursor alone, if its residues can form solids, and its carbon graphite, with no barrier": [0.0056, 0.37, 2.5, 41, 350, 1900, 6300], "atoms a nm² in a cycle with longer doses of Ir(Me-amd)(CO)2": {"175 °C": {"times as long": [1, 10, 100], "Ir": [2.3, 7.7, 51], "Al": [0.0071, 0.0066, 0.0096]}}, "still_changing_in_the_last_cycle": "150 °C", "C left in broken ligands by its first dose": [1.5, 1.1, 2.3, 8.7, 8.5, 8.5, 9.4], "at_100_°C_where_the_cycles_give_no_growth": {"left_on_each_nm2": {"H*": 13, "Ir(CO)2*": 3.4, "Al(N(CH3)2)*": 2.6, "AlH(N(CH3)2)*": 1.8}, "most_limiting_step": "Ir(CO)* → Ir* + CO*, in the dose and purge of H2. Its barrier on the bare face is 0.62 eV. Made ten times faster both ways, it raises the growth a few cycles later from 0.016 to 0.063, the most of 12 tried that pile up no residue. Over the last 20 of 200 more cycles the mean growth is 0.045 with that haste, and 0.016 without. It makes a bare adatom, which real growth may not need."}}, "optB88-vdW": {"outcomes": {"50 to 75 °C": "no growth of IrAl, with solid AlN favoured", "100 °C": "no growth of IrAl, with solid Al2O3 favoured", "125 to 350 °C": "unlimited growth, off the film's composition, with solid C favoured", "375 to 400 °C": "unlimited growth, with solid C favoured", "425 °C": "unlimited growth, off the film's composition, with solid C favoured", "450 to 550 °C": "unlimited growth, with solid C favoured", "575 to 650 °C": "unlimited growth, off the film's composition, with solid C favoured; a dose converts or removes nearly all of the main solid within reach, so the amounts may depend on that assumed depth"}, "°C": [100, 150, 200, 250, 300, 350, 400], "Ir in a cycle": [0.11, 2.7, 11, 290, 390, 460, 550], "Al in a cycle": [0, 0.18, 2.6, 7.1, 41, 310, 560], "Ir from the precursor alone, with no sink for its carbon": [0.024, 1.5, 10, 86, 160, 140, 120], "Ir from the precursor alone, if its residues can form solids, and its carbon graphite, with no barrier": [0.024, 1.6, 14, 150, 580, 1400, 3300], "still_changing_in_the_last_cycle": "150 and 450 °C", "C left in broken ligands by its first dose": [0.3, 0.036, 0.31, 6.1, 9.7, 10, 11], "at_100_°C_where_the_cycles_give_no_growth": {"left_on_each_nm2": {"H*": 3.8, "Ir(CO)2*": 3.6, "Al(Me-amd)*": 3.0, "CO*": 0.17}, "most_limiting_step": "Ir(CO)* → Ir* + CO*, in the dose and purge of Al(N(CH3)2)3. Its barrier on the bare face is 0.73 eV. Made ten times faster both ways, it raises the growth a few cycles later from 0.11 to 0.35, the most of 15 tried that pile up no residue. Over the last 20 of 200 more cycles the mean growth is 0.35 with that haste, and 0.11 without. It makes a bare adatom, which real growth may not need."}}, "RPBE": {"outcomes": {"50 to 100 °C": "no growth of IrAl", "125 to 450 °C": "unlimited growth, off the film's composition, with solid C favoured", "475 to 650 °C": "unlimited growth, off the film's composition"}, "°C": [100, 150, 200, 250, 300, 350, 400], "Ir in a cycle": [0.024, 0.48, 3.9, 20, 63, 170, 430], "Al in a cycle": [0, 0, 0, 0, 0, 0, 0.0094], "Ir from the precursor alone, with no sink for its carbon": [0.02, 0.27, 3.4, 19, 63, 170, 420], "Ir from the precursor alone, if its residues can form solids, and its carbon graphite, with no barrier": [0.02, 0.27, 3.4, 19, 63, 170, 430], "still_changing_in_the_last_cycle": "100 °C", "C left in broken ligands by its first dose": [0, 0, 0, 0, 0, 0, 0], "at_100_°C_where_the_cycles_give_no_growth": {"left_on_each_nm2": {"CO*": 4.1, "Al(Me-amd)*": 3.0, "H*": 0.65, "Ir(CO)2*": 0.25}, "most_limiting_step": "CO* → CO(g), in the dose and purge of Al(N(CH3)2)3. Its barrier on the bare face is 1.85 eV. Made ten times faster both ways, it raises the growth a few cycles later from 0.023 to 0.089, the most of 13 tried that pile up no residue. Over the last 20 of 200 more cycles the mean growth is 0.091 with that haste, and 0.023 without."}}, "rev-vdW-DF2, if every adsorbate crowds every other": {"50 °C": "no growth of IrAl", "75 to 125 °C": "self-limited growth, off the film's composition, with solid Al2O3 favoured", "150 to 175 °C": "unlimited growth, off the film's composition, with solid C favoured", "200 to 225 °C": "growth, off the film's composition, with solid C favoured; the deposit rises steeply with a longer dose of Ir(Me-amd)(CO)2, to several layers", "250 to 475 °C": "unlimited growth, off the film's composition, with solid C favoured", "500 to 650 °C": "unlimited growth, with solid C favoured"}}, "one_simulated_cycle": {"about": "Cycle 100 of rev-vdW-DF2's simulation at 125 °C, on each nm². Only the largest amounts are given.", "doses": [{"dose": "Ir(Me-amd)(CO)2", "gases_given_off_less_taken_up": {"CO(g)": 1.9, "Ir(Me-amd)(CO)2(g)": -1.1, "CH3NC(CH3)NCH2(g)": 1.1, "H2(g)": 0.84, "CH3NCH2(g)": 0.022, "HCN(g)": 0.0053}, "left_after_its_purge": {"H*": 3.8, "Ir(CO)2*": 3.1, "Al(Me-amd)*": 3.1, "CN*": 0.55, "CO*": 0.39, "CNH*": 0.095}, "change_in_solids": {"Ir(s)": 0.23}}, {"dose": "Al(N(CH3)2)3", "gases_given_off_less_taken_up": {"H2(g)": 0.55, "CO(g)": 0.18, "CH3NCH2(g)": 0.092, "[Al(N(CH3)2)3]2(g)": -0.019}, "left_after_its_purge": {"Al(Me-amd)*": 3.1, "H*": 2.9, "Ir(CO)2*": 2.7, "CO*": 1.2, "CN*": 0.58, "CNH*": 0.073}, "change_in_solids": {"Ir(s)": 0.49}}, {"dose": "H2", "gases_given_off_less_taken_up": {"H2(g)": -0.83, "CO(g)": 0.14, "AlH2(Me-amd)(g)": 0.037}, "left_after_its_purge": {"H*": 4.2, "Al(Me-amd)*": 3.0, "Ir(CO)2*": 2.3, "CO*": 1.8, "CN*": 0.51, "AlH(Me-amd)*": 0.14}, "change_in_solids": {"Ir(s)": 0.4}}]}, "simulated_window_up_to_400_°C": {"rev-vdW-DF2": "none", "r²SCAN+rVV10": "none", "optB88-vdW": "none", "RPBE": "none", "agreement": "No functional has one.", "rev-vdW-DF2, if every adsorbate crowds every other": "none", "self-limited growth, without the window's other conditions": {"rev-vdW-DF2": "none", "r²SCAN+rVV10": "125 °C", "optB88-vdW": "none", "RPBE": "none"}}}